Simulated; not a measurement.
{"formula": "YbCuSi", "space_group": "P6_3/mmc", "property": "surface energy and work function", "of": {"face": "(1 0 -1 0)", "termination": "half a plane of Yb, with CuSi at 1.17 Å beneath it as cut"}, "method": {"name": "r²SCAN on a slab", "program": "dft", "known_error": "In our r²SCAN tests on four faces of Fe and Ni, work functions were 0.25 to 1.0 eV too low, and Fe's mean surface energy matched measurement; other magnets' are untested."}, "notes": ["The slab was started in the crystal's magnetic order, and no other was tried at the face.", "Its f electrons can settle in other orbitals than the crystal's, which isn't checked directly. In our tests that moved a metal's surface energy by about 0.1 J/m², and made an oxide's far too high.", "The surface stress is rough: in our test on one face of a metal, it went from 0.8 to 1.9 N/m with the mesh and the thickness.", "The moments are sizes, for each element's outermost atoms, however deep those lie. Each is within a sphere whose radius is about 0.4 of its atom's shortest bond, so a change in that bond at the face changes the value by that alone.", "The cut leaves half of one plane on each side, and a face that ends in a whole plane can have very different values.", "The cut breaks 18.9 Yb–Cu (3.05 Å), 18.9 Yb–Si (3.05 Å) and 6.3 Cu–Si (2.34 Å) bonds per nm², for the two new faces together.", "The slab is bare and stoichiometric. A learned potential (PET-OMat) chose its cut and starting positions, from which r²SCAN relaxed it, with its middle held. A reconstruction may have been missed, and no other thickness was tried.", "The values leave out spin–orbit coupling.", "The remaining notes are on the crystal's structure and ground state.", "r²SCAN binds trivalent Yb too weakly, by about 0.6 eV for each Yb atom beyond its usual error, and divalent YbCl₂ by 0.4, in our tests against measurement. It also puts Yb's filled 4f levels too high, which narrows the gap of a compound of divalent Yb or closes it."], "caution": "The crystal's structure or ground state is in some doubt; see the notes after the results.", "values": {"surface_energy_J_per_m2": 1.79, "work_function_eV": 2.73, "tensile_surface_stress_averaged_over_directions_N_per_m": -0.5, "outer_atoms_move_out_from_slab_middle_A": {"Yb": -0.33}, "moment_within_spheres_of_topmost_atoms_μB": {"Yb": 0.02}, "their_moment_within_spheres_in_the_crystal_μB": {"Yb": 0.4}}, "structure": {"cell": {"a": 4.059, "c": 7.824}, "sites": [["Yb", "2a", 0, 0, 0], ["Cu", "2c", "1/3", "2/3", 0.25], ["Si", "2d", "1/3", "2/3", 0.75]], "relaxed_in": "r²SCAN", "starting_structure": "a measured one from the Crystallography Open Database", "slab": {"atoms": 36, "thickness_A": 10.5, "surface_cell": {"a": 4.06, "b": 15.65, "gamma": 90.0}}}, "ground_state": {"method": "r²SCAN", "program": "dft", "energy_above_hull_meV_per_atom": 0, "magnetic_order": "antiferromagnetic", "kind_of_order_is_decided_in_this_method": false}, "notes_on_the_results": {"notes": ["Another cut of this face gives 1.65 J/m².", "The remaining notes are on the crystal's structure and ground state.", "Its volume ends 6% larger and its cell's c ends 9% longer than in the measured structure from which it began, which is beyond the usual error.", "Learned potentials relaxed some other structures of this formula and put them higher, and DFT didn't calculate them, so one may still be lower.", "The magnetic order is undecided, since the lowest states are too close to rank with confidence. DFT often gives a metal weak moments that the real one lacks, so this one's may not be real.", "Spin–orbit coupling takes the ground state's density of states at the Fermi level from 1.56 to 2.17 per eV per atom. So large a change may come from a sharp peak, and is then unreliable.", "Spin–orbit coupling takes the ground state's largest spin moment from 0.41 to 0.26 μB."]}, "run_times": {"this_property": ["The learned potential PET-OMat, first guess at the structure, which DFT may not use (12 atoms): 8 s on 4 vCPUs (AMD EPYC).", "The learned potential PET-OMat, screening and relaxations of candidate slabs, 3 runs (at most 96 atoms): from 31 s (1 face) to 6.1 min (13 faces) on 16 vCPUs (AMD EPYC), summing to 7.8 min.", "r²SCAN relaxation in a fixed cell, 7 runs (spin-polarised, cell with vacuum): from 32 s (12 atoms, 81 k-points, 5 steps) to 14 min (60 atoms, 18 k-points, 7 steps) on 16 vCPUs, summing to 34 min.", "r²SCAN single point, 9 runs (spin-polarised): from 28 s (12 atoms, 196 k-points, cell with vacuum) to 25 min (60 atoms, 42 k-points, cell with vacuum) on 16 vCPUs, summing to 54 min.", "Together these used 26 vCPU-hours.", "These runs were for 5 cuts of its faces together."]}}